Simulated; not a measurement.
{"formula": "Rb3K3HgBr8", "space_group": "R-3m", "property": "electric field gradients and quadrupole couplings", "method": {"name": "r²SCAN+rVV10", "program": "dft", "known_error": "These runs use's own PAW data, which differ from the ground state's."}, "notes": ["The gradients are for atoms at rest. Vzz is the tensor's principal value of largest size. A coupling is the size of eQVzz/h, for the isotope's tabulated quadrupole moment Q (Stone, IAEA, INDC(NDS)-0833, 2021). A site's number counts its element's sites in the structure's order.", "Spin–orbit coupling is left out, which can move the gradients at and beside Hg. In our tests it moved some heavy elements' by next to nothing, and Bi's in Bi₂Se₃ by over half.", "We haven't compared a gradient at Hg with measurement, so the known error doesn't cover it.", "The remaining notes are on the crystal's structure and ground state.", "The gap of a halide in r²SCAN+rVV10 is typically 25 to 35% too narrow, by our tests."], "caution": "Some of these results are doubtful; see the notes after them.", "structure": {"cell": {"a": 9.265, "c": 23.424}, "sites": [["Rb", "9d", 0.5, 0, 0.5], ["K", "9e", 0.5, 0, 0], ["Hg", "3a", 0, 0, 0], ["Br", "6c", 0, 0, 0.2545], ["Br", "18h", 0.1468, 0.8532, 0.0695]], "relaxed_in": "r²SCAN+rVV10", "starting_structure": "a calculated one from the Alexandria database"}, "values": {"sites": {"Rb": {"Vzz_1e21_V_per_m2": -2.65, "asymmetry": 0.91, "isotope": "87Rb", "quadrupole_coupling_size_MHz": 8.56, "highest_NQR_line_MHz": 4.83}, "K": {"Vzz_1e21_V_per_m2": 0.99, "asymmetry": 0.56, "isotope": "39K", "quadrupole_coupling_size_MHz": 1.44, "highest_NQR_line_MHz": 0.758}, "Hg": {"Vzz_1e21_V_per_m2": 0.86, "asymmetry": 0.0, "Vzz_axis": "along c", "isotope": "201Hg", "quadrupole_coupling_size_MHz": 8.0, "highest_NQR_line_MHz": 4.0}, "Br1": {"Vzz_1e21_V_per_m2": 0.65, "asymmetry": 0.0, "isotope": "79Br", "quadrupole_coupling_size_MHz": 4.87, "highest_NQR_line_MHz": 2.44}, "Br2": {"Vzz_1e21_V_per_m2": 16.6, "asymmetry": 0.04, "isotope": "79Br", "quadrupole_coupling_size_MHz": 124, "highest_NQR_line_MHz": 61.8}}}, "ground_state": {"method": "r²SCAN+rVV10", "program": "dft", "energy_above_hull_meV_per_atom": 35, "magnetic_order": "none"}, "notes_on_the_results": {"notes": ["Where the asymmetry is near 1, Vzz's sign and axis say little."]}, "run_times": {"this_property": ["r²SCAN+rVV10 single point with electric field gradients (15 atoms, 4×4×4 k-mesh): 31 s on 4 vCPUs (Intel Xeon)."]}}